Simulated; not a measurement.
{"formula": "SrCo(SO4)2", "space_group": "R-3", "property": "effective masses", "method": {"name": "r²SCAN+U without spin–orbit coupling or phonons, as the bare bands' conductivity masses, averaged over each edge's carriers at 300 K", "program": "The DFT code and BoltzTraP2 26.3.1"}, "notes": ["A carrier's mass is the harmonic mean over directions.", "The distance to the next band is the least at one k-point, among the states within 0.1 eV of the edge.", "A density-of-states mass is that of one band with both spins which would hold as many carriers.", "The moments are held in their order, which a real crystal may have lost at 300 K. Another order, even of nearly the same energy, can halve or double a heavy mass.", "Values are capped at 50 mₑ. A heavier mass is only rough, and the interpolation's noise can make it far too light.", "These masses can depend strongly on the U, and with the same U two codes differed by a quarter in one of our tests. Real carriers in such a crystal may hop as small polarons, which are left out.", "Coordinates of k are in the reciprocal axes of the conventional cell.", "The remaining notes are on the crystal's structure and ground state.", "In our tests on oxides, the gap in r²SCAN with a U missed measured ones by 0.5 eV on average, and was about as often too wide as too narrow.", "r²SCAN+U can choose the wrong magnetic order, or give one to a crystal that really has none."], "caution": "Some of these results are doubtful; see the notes after them.", "values": {"electron_mass_mₑ": "over 50", "electron_masses_by_direction_mₑ": {"in the ab plane": "over 50", "along c": "over 50"}, "electron_density_of_states_mass_mₑ": 32, "effective_density_of_conduction_states_at_300_K_per_cm3": 4.5e+21, "conduction_bottom_at": "zone-boundary point k = (0, 0.5, 1)", "distance_to_the_next_conduction_band_of_its_spin_eV": 1.01, "distance_to_the_conduction_bottom_of_the_other_spin_eV": 2.01, "hole_mass_mₑ": 6.6, "hole_masses_by_direction_mₑ": {"in the ab plane": 4.4, "along c": "over 50"}, "hole_density_of_states_mass_mₑ": 10, "effective_density_of_valence_states_at_300_K_per_cm3": 8.1e+20, "valence_top_at": "zone-boundary point k = (0, 0.5, 1)", "distance_to_the_next_valence_band_of_its_spin_eV": 0.03, "distance_to_the_valence_top_of_the_other_spin_eV": 0.22}, "structure": {"cell": {"a": 4.8, "c": 21.202}, "sites": [["Sr", "3a", 0, 0, 0], ["Co", "3b", 0, 0, 0.5], ["S", "6c", 0, 0, 0.247], ["O", "6c", 0, 0, 0.317], ["O", "18f", 0.0037, 0.2957, 0.2258]], "relaxed_in": "r²SCAN+U (U = 2.3 eV on Co)", "starting_structure": "a calculated one from the Alexandria database"}, "ground_state": {"method": "r²SCAN+U", "program": "dft", "energy_above_hull_meV_per_atom": 24, "magnetic_order": "ferromagnetic", "kind_of_order_is_decided_in_this_method": false}, "notes_on_the_results": {"notes": ["Electrons, whose edge lies at the zone-boundary point k = (0, 0.5, 1): 220 mₑ in the ab plane and 870 along c, with a harmonic mean of 290. Their density-of-states mass, that of one band with both spins which would hold as many carriers as all their valleys do, is 31.9 mₑ. At the edge's own wavevector, the next band of its spin lies 1.02 eV higher. Among the states within 0.1 eV of the edge, that vertical distance falls to about 1.01 eV. The other spin's edge lies about 2.01 eV higher.", "Holes, whose edge lies at the zone-boundary point k = (0, 0.5, 1): 4.43 mₑ in the ab plane and 320 along c, with a harmonic mean of 6.60. Their density-of-states mass, that of one band with both spins which would hold as many carriers as all their valleys do, is 10.1 mₑ. At the edge's own wavevector, the next band of its spin lies 0.30 eV lower. Among the states within 0.1 eV of the edge, that vertical distance falls to about 0.03 eV. The other spin's edge lies about 0.22 eV lower.", "The remaining notes are on the crystal's structure and ground state.", "The magnetic order is undecided, since the lowest states are too close to rank with confidence."], "on_the_method": {"known_error": "We have no test on magnets or on bands as narrow as its electrons' and holes', whose masses depend strongly on the functional and the U, and whose real carriers often hop as small polarons."}}, "run_times": {"this_property": ["r²SCAN+U single point with band energies, 6 runs (12 atoms, 338 k-points, spin-polarised): from 13 s (bands at 68 k-points) to 35 s (bands at 320 k-points) on 16 vCPUs (AMD EPYC), summing to 1.9 min.", "BoltzTraP2, band interpolation and Boltzmann transport (12 atoms, 5 bands, 376 irreducible k-points): 9 s on 4 vCPUs (AMD EPYC).", "Together these used 31 vCPU-minutes."]}}